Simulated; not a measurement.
{"formula": "Sr5Sb3O", "space_group": "I4/mcm", "property": "orbital make-up of the electronic states", "method": {"name": "r²SCAN+rVV10, with Löwdin's projections of the states", "program": "our DFT code", "known_error": "In our tests on 61 crystals, our DFT code and VASP agreed within 0.05 eV on a centre and 1 point on a share nine times in ten, but another choice of orbitals often changes a share by 10 to 60% of itself, and typically moves a centre by 0.1 eV, or by 0.3 for an early metal's d and 0.7 for a metal's p."}, "notes": ["Our DFT code projects the states on free atoms' orbitals, made orthogonal by Löwdin's method, and our own script averages over energy, so counts and shares are approximate.", "A shell's centre is the mean energy of the middle 80% of its filled states, over all its element's atoms, and its marks are the means around their 10% and 90% points. Its count includes its share of the bonds, so a formally empty shell has one too.", "What a shell has below the lowest energy that is counted, as in the 2s bands of N, O and F, is left out, so its count can be short.", "Energies are from the valence-band top, and states are counted down to −12 eV, or −17 for Sb 5s. A shell may have gaps between its marks, so its centre is a mean and needn't be a level. Weight in a distant band can pull a mark far out, and the centre too.", "The shares of the highest filled and the lowest empty state are means over any states that are degenerate with them. Those within 0.3 eV can differ, since a flatter band nearby can outweigh that state.", "The rest of the states lies in shells that aren't named, such as most elements' outer s, or in no orbital, as between the atoms. Most metals' empty p shells aren't projected on, so their neighbours' counts and shares take in part of that weight.", "The empty d shell of Sr is projected on for the shares, and not for the counts.", "The d shell of Sr is wide enough to take in part of the neighbours' states, so its weight in the filled states can be too high.", "These states are calculated without spin–orbit coupling, which would split Sb 5p, and could mix or swap the make-up of the band edges.", "The remaining notes are on the crystal's structure and ground state.", "With spin–orbit coupling a gap in r²SCAN+rVV10 is usually too narrow, so it needn't be nearer the real one than the gap without.", "r²SCAN+rVV10 can choose the wrong magnetic order, or give one to a crystal that really has none."], "caution": "The crystal's structure or ground state is in some doubt; see the notes after the results.", "structure": {"cell": {"a": 8.674, "c": 15.148}, "sites": [["Sr", "4c", 0, 0, 0], ["Sr", "16l", 0.1495, 0.6495, 0.1522], ["Sb", "4a", 0, 0, 0.25], ["Sb", "8h", 0.3582, 0.8582, 0], ["O", "4b", 0, 0.5, 0.25]], "relaxed_in": "r²SCAN+rVV10", "starting_structure": "a calculated one from the Alexandria database"}, "values": {"filled_shells": {"Sb 5s": {"electrons_per_atom": 1.8, "centre_eV": -8.51, "lower_mark_eV": -9.2, "upper_mark_eV": -7.7}, "Sb 5p": {"electrons_per_atom": 4.8, "centre_eV": -1.63, "lower_mark_eV": -2.8, "upper_mark_eV": -0.8}, "O 2p": {"electrons_per_atom": 5.4, "centre_eV": -3.35, "lower_mark_eV": -3.5, "upper_mark_eV": -2.6}}, "shares_within_0.3_eV_of_the_valence_band_top_percent": {"Sb 5p": 64, "Sr 4d": 30, "Sb 5s": 2, "O 2p": 1, "the rest": 4}, "shares_within_0.3_eV_of_the_conduction_band_bottom_percent": {"Sb 5p": 59, "Sr 4d": 32, "Sb 5s": 2, "O 2p": 1, "the rest": 6}, "shares_of_the_highest_filled_state_percent": {"Sb 5p": 67, "Sr 4d": 27, "Sb 5s": 2, "O 2p": 2, "the rest": 3}, "shares_of_the_lowest_empty_state_percent": {"Sb 5p": 56, "Sr 4d": 33, "Sb 5s": 3, "the rest": 8}}, "ground_state": {"method": "r²SCAN+rVV10", "program": "our DFT code", "energy_above_hull_meV_per_atom": 28, "magnetic_order": "antiferromagnetic"}, "notes_on_the_results": {"notes": ["The remaining notes are on the crystal's structure and ground state.", "In r²SCAN+rVV10, a gap as narrow as this crystal's is often half the real one, or less."]}, "run_times": {"this_property": ["Our DFT code, r²SCAN+rVV10 single point with density of states, 2 runs (36 atoms, 3×3×3 k-mesh, 180-point k-mesh for the density of states, spin-polarised): 4.2 to 4.4 min each on 16 vCPUs (AMD EPYC).", "Of these, the runs added for the analysis of the shells (methods run: r²SCAN+rVV10) used 70 vCPU-minutes.", "Of these, the runs added for the analysis of the band edges (methods run: r²SCAN+rVV10) used 68 vCPU-minutes.", "A calculation may also rest on runs that weren't added for it."]}}